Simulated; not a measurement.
{"formula": "BaPt5", "space_group": "P6/mmm", "property": "surface energy and work function", "of": {"face": "(1 0 -1 0)", "terminations": ["BaPt, with Pt at 1.61 Å beneath it as cut", "Pt, with 2 Pt at 0.80 Å beneath it as cut"]}, "method": {"name": "r²SCAN on a slab", "program": "dft", "known_error": "In our r²SCAN tests, work functions were 0.2 eV too low on average and up to 0.7 (37 faces of 16 crystals), and five elements' mean surface energies within 21% of measurement; compounds' are untested."}, "notes": ["The surface stress is rough: in our test on one face of a metal, it went from 0.8 to 1.9 N/m with the mesh and the thickness.", "The cut breaks 29.1 Ba–Pt (3.22 to 3.53 Å) and 20.8 Pt–Pt (2.69 to 3.22 Å) bonds per nm², for the two new faces together.", "The slab's two sides differ, so its energy and stress are their means, and any pair of numbers is in the order of the terminations.", "The slab is bare and stoichiometric. A learned potential (PET-OMat) chose its cut and starting positions, from which r²SCAN relaxed it, with its middle held. A reconstruction may have been missed, and no other thickness was tried.", "The values leave out spin–orbit coupling."], "structure": {"cell": {"a": 5.572, "c": 4.323}, "sites": [["Ba", "1a", 0, 0, 0], ["Pt", "2c", "1/3", "2/3", 0], ["Pt", "3g", 0.5, 0, 0.5]], "relaxed_in": "r²SCAN", "starting_structure": "a calculated one from the Materials Project", "slab": {"atoms": 18, "thickness_A": 14.5, "surface_cell": {"a": 4.32, "b": 5.57, "gamma": 90.0}}}, "values": {"mean_surface_energy_J_per_m2": 1.46, "work_function_eV": [2.98, 5.71], "mean_tensile_surface_stress_averaged_over_directions_N_per_m": 1.3, "outer_atoms_move_out_from_slab_middle_A": [{"Pt": -0.05, "Ba": 0.01}, {"Pt": -0.31}]}, "ground_state": {"method": "r²SCAN", "program": "dft", "energy_above_hull_meV_per_atom": 0, "magnetic_order": "none"}, "notes_on_the_results": {"notes": ["Another cut of this face gives 1.48 J/m²."]}, "run_times": {"this_property": ["The learned potential PET-OMat, first guess at the structure, which DFT may not use (6 atoms): 7 s on 4 vCPUs (Intel Xeon).", "The learned potential PET-OMat, screening and relaxations of candidate slabs, 3 runs (at most 112 atoms): from 31 s (1 face) to 3.7 min (12 faces) on 16 vCPUs, summing to 5.2 min.", "r²SCAN relaxation in a fixed cell (18 atoms, 63 k-points, cell with vacuum, 6 steps): 3.9 min on 4 vCPUs (AMD EPYC 7R43).", "r²SCAN relaxation in a fixed cell (36 atoms, 36 k-points, cell with vacuum, 5 steps): 5 s on one H100 GPU.", "r²SCAN relaxation in a fixed cell, 5 runs (cell with vacuum): from 22 s (24 atoms, 49 k-points, 4 steps) to 5.0 min (60 atoms, 24 k-points, 6 steps) on 16 vCPUs (AMD EPYC), summing to 13 min.", "r²SCAN single point, 5 runs: from 10 s (6 atoms, 1,500 k-points) to 95 s (12 atoms, 896 k-points) on 4 vCPUs, summing to 4.2 min.", "r²SCAN single point, 8 runs: from 21 s (24 atoms, 100 k-points, cell with vacuum) to 4.8 min (60 atoms, 48 k-points, cell with vacuum) on 16 vCPUs (AMD EPYC), summing to 15 min.", "Together these used 9.5 vCPU-hours and 5 s of an H100.", "These runs were for 7 cuts of its faces together."]}}